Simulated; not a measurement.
{"property": "XPS core-level shifts at a defect", "host": "germanium", "formula": "Ge", "space_group": "Fd-3m", "defect": "N on a site of Ge next to Si on a site of Ge", "symbol": "N_Ge–Si_Ge(+1)", "charge": 1, "series": ["Core-level shifts of Si in germanium"], "method": "Every value is calculated by DFT, and not measured, in the plane-wave PAW program VASP 6.6.1. The cell has 216 sites, on the measured lattice (at 298 K, doi:10.1107/S0021889875010965), with one mean-value k-point, a cutoff of 410 eV, a finer grid for the density than usual and the PAW files Ge_GW, N and Si_GW. The Ge that gets a hole has Ge_d_GW instead, whose d shell is in the valence, both with the hole and without, but not in the relaxation or the table of atoms. The start is the lowest state of this charge in an earlier search of many sites, shapes and spins, in r²SCAN and HSE06. Its relaxation is in the meta-GGA r²SCAN, as a closed shell. That state's bonds, charges and core levels are used to choose at most three atoms, within 5.5 Å of the defect. On that structure, r²SCAN, the screened hybrid HSE06 and the GGA PBEsol give each one's binding energy as the difference of two total energies (ΔSCF), without and with a whole core hole. Its electron leaves the cell, the valence electrons relax, and the atoms and the other core electrons are held. The hole has no spin, and there is no spin–orbit coupling. Such an energy holds a constant of the PAW file, so only its shift is given, from a reference in the same supercell. Our own code aligns each cell with the perfect one by its far atoms' core levels, and takes out the potential of a charged defect's images, as Kumagai and Oba's point charges (Phys. Rev. B 89, 195205) in the crystal's calculated static permittivity. Bader charges are from critic2, with the smooth valence density summed in the whole density's basins, so they can differ from all-electron ones. The warm-ups start from neutral atoms' density, which in a charged cell draws a harmless warning from VASP's mixer (BRMIX).", "definitions": "A positive shift is to a higher binding energy. It's that between two peaks of one sample, with one Fermi level, in the limit of few defects. A defect that moves the Fermi level also moves all the peaks together, which isn't counted. A charged defect's own potential is counted, with no screening by free carriers or by a nearby defect of the other sign. The initial-state part is from the Kohn–Sham core level in the ground state, and the screening part is the rest, which is negative where the electrons screen the hole better than at the reference. The final state is the one that an SCF with a closed shell reached, and there are no satellites, widths or intensities. Few atoms lie beside a dilute defect, so a shift doesn't show that its peak could be seen. A small v is a vacancy.", "lab_check": "This method missed its lab check, whose mark was a mean miss of 25%. On 36 shifts of a host's atom with one or two known bonds changed, r²SCAN's mean miss was 0.63 eV, or 56% of the measured shifts' mean size (59% in HSE06 and 52% in PBEsol). Of the 34 that were measured at 0.3 eV or more, it gave 33 the right sign and 1 almost no shift, but it gave the smaller shift of Si–H in silicon the wrong sign. All are lines of O, C, Si, Ge or As, so no metal's line was checked, and none was measured at a lone defect in a bulk crystal. They are of the same bond at a surface, at an interface or in a film, where its strain, screening and charge differ. Our shift was too large in 13 of the 14 where our defect was charged (mostly O–H), and too small in 15 of the 22 where it was neutral. On 6 shifts between two forms of a guest, mostly in heavily doped or implanted samples, r²SCAN's mean miss was 2.55 eV (89%), with every sign right. Most of that miss is from two shifts in SiO₂ between forms of opposite charge, which it made about 2.5 times too large.", "known_error": "In our tests in r²SCAN, a cell about twice as large moved 35 shifts at 16 charged defects by a mean 0.02 eV (1.5% of their mean size) and at most 0.08, and 12 shifts at 6 neutral ones by a mean 0.04 eV (6%) and at most 0.15, at a deep defect in silicon. A cutoff of 600 eV with harder PAW files for the light elements moved 20 shifts by a mean 0.01 eV (0.7%). Like atoms' core levels in the perfect cells differ by up to 0.04 eV, and mostly by under 0.01, so a shift of under 0.1 eV means little. Searching 61 defects again, with three times the random moves, found a lower state at 7 of their 183 stable charges (4%).", "notes": ["With one k-point, atoms that should be alike beside a deep defect in silicon can differ in their places and shifts, and the most shifted of them is the one given. This host's narrow gap probably gives it the same error.", "In our tests on a few gas molecules, the frozen core of this PAW file for Si made Si 2p shifts about 10% larger than all-electron ΔSCF's in PySCF with bonds to F or Cl, and about 20% with bonds to O."], "lines": [{"line": "N 1s", "atom": "N1", "which": "the defect's own N", "neighbours_in_r²SCAN": "1 Si at 1.91 Å and 3 Ge at 2.18 Å", "Bader_charge_in_r²SCAN_e": -1.56, "against": "the line of N_Ge(-1) in the same crystal", "no_value": {"r²SCAN": "With the core hole, a level was partly filled."}}, {"line": "Si 2p", "atom": "Si2", "which": "the defect's own Si", "neighbours_in_r²SCAN": "1 N at 1.91 Å and 3 Ge at 2.47 Å", "Bader_charge_in_r²SCAN_e": 0.87, "against": "the line of Si_Ge(0) in the same crystal", "note": "With the hole the lowest empty level lies only 0.07 eV in r²SCAN above the highest filled one, at this k-point. So some charge may have fallen towards that hole, or another final state may lie close by, and this shift is less sure.", "shift_eV": {"r²SCAN": 1.04, "HSE06": 1.08}, "no_value": {"PBEsol": "With the core hole, a level was partly filled."}, "agreement_between_methods": "The two methods agree on the sign. They span 0.04 eV, or 4% of their mean size.", "parts_in_r²SCAN_eV": {"initial_state": 1.01, "screening": 0.03}, "alignment_and_images_included_in_r²SCAN_eV": 0.11, "reference_sites_in_r²SCAN": [{"neighbours": "4 Ge at 2.41 Å", "Bader_charge_e": 0.35}]}, {"line": "Ge 2p", "atom": "Ge4", "which": "the Ge whose bonds the defect changes most, or one of several such, which is on or near a site of its own, 2.2 Å from the nearest part of the defect", "neighbours_in_r²SCAN": "1 N at 2.18 Å and 3 Ge at 2.50 to 2.52 Å", "Bader_charge_in_r²SCAN_e": 0.34, "against": "the line of Ge in the perfect crystal", "no_value": {"r²SCAN": "With the core hole, holes spilt into the valence band."}}], "structure_in_r²SCAN": {"shape": "One N lies on a 4-fold site of Ge, with 1 Si at 1.91 Å and 3 Ge at 2.18 Å. One Si lies 0.42 Å from a 4-fold site of Ge, with 1 N at 1.91 Å and 3 Ge at 2.47 Å. Those two atoms are 1.91 Å apart.", "largest_force_eV_per_Å": 0.03, "triplet_above_the_closed_shell_at_this_structure_and_k_point_eV": 0.28, "nearest_and_most_shifted_atoms": {"columns": "atom, x, y and z (Å from the defect's middle), Bader charge (e), and initial-state shift (eV; Ge 2p, N 1s and Si 2p) from its own site in the perfect crystal, or for one of the defect's own atoms from its reference. The initial-state shifts of Ge are rough here, with the d shell frozen, which has moved them by up to 0.6 eV, or more than their size", "rows": ["N1 -0.551 -0.551 0.551 -1.56 +1.97", "Si2 0.551 0.551 -0.551 +0.87 +1.01", "Ge3 0.642 -1.840 1.840 +0.34 +1.11", "Ge4 -1.840 -1.841 -0.642 +0.34 +1.11", "Ge5 -1.841 0.644 1.842 +0.34 +1.11", "Ge6 2.088 2.088 0.618 -0.06 +0.22", "Ge7 2.089 -0.618 -2.089 -0.06 +0.22", "Ge8 -0.617 2.089 -2.089 -0.06 +0.22", "Ge9 2.155 -0.582 3.383 -0.01 +0.25", "Ge10 2.156 -3.382 0.582 -0.01 +0.25", "Ge11 -3.382 -0.581 -2.156 -0.01 +0.25", "Ge12 -3.382 2.157 0.581 -0.01 +0.25", "Ge13 -0.582 2.156 3.383 -0.01 +0.25", "Ge14 -0.581 -3.383 -2.156 -0.01 +0.25", "Ge15 -0.646 -3.371 3.371 +0.00 +0.30", "Ge16 -3.371 -3.371 0.646 +0.00 +0.30", "Ge17 -3.371 -0.645 3.372 +0.00 +0.30"]}, "references": {"N_Ge(-1)": "One N lies 0.86 Å from a 4-fold site of Ge, with 3 Ge at 1.94 to 1.95 Å.", "Si_Ge(0)": "One Si lies on a 4-fold site of Ge, with 4 Ge at 2.41 Å."}, "primitive_cell_Å": ["0.0000 2.8289 -2.8289", "-2.8285 -2.8288 0.0000", "0.0000 2.8289 2.8289"], "supercell_matrix": [[3, 6, 3], [3, 0, 3], [3, 0, -3]], "nearest_image_Å": 17}, "run_times": ["r²SCAN relaxation in VASP, with core levels and a triplet's single point, 3 runs (216 atoms): 640 to 1,896 s each on 16 vCPUs (AMD EPYC).", "r²SCAN relaxation of the perfect cell in VASP, with core levels (216 atoms): 403 s on 16 vCPUs (AMD EPYC).", "r²SCAN single point in VASP, and its Bader charges in critic2, 4 runs (216 atoms): 845 to 1,007 s each on 16 vCPUs (AMD EPYC).", "r²SCAN single points without a core hole and with each, in VASP, from a semilocal warm-up, 5 runs (216 atoms): 917 to 1,608 s each on 16 vCPUs (AMD EPYC).", "HSE06 single point without a core hole, in VASP, from a semilocal warm-up, 4 runs (216 atoms): 1,335 to 2,384 s each on 16 vCPUs (AMD EPYC, Intel Xeon).", "HSE06 single point with a core hole, in VASP, from a semilocal warm-up, 3 runs (216 atoms): 1,423 to 5,401 s each on 16 vCPUs (AMD EPYC).", "PBEsol single points without a core hole and with each, in VASP, from a semilocal warm-up, 3 runs (216 atoms): 281 to 756 s each on 16 vCPUs (AMD EPYC, Intel Xeon).", "PBEsol single point without a core hole, in VASP, from a semilocal warm-up (216 atoms): 180 s on 16 vCPUs (AMD EPYC)."]}